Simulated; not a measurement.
{"formula": "CaHfAsP", "space_group": "R3m", "property": "band gap", "method": {"name": "HSE06, without phonons or spin–orbit coupling", "program": "dft", "known_error": "In our tests HSE06 closed several narrow gaps, of up to 0.3 eV, and an optical one of 0.75 eV. A zero can also be false where the real crystal has a lower symmetry."}, "structure": {"cell": {"a": 3.883, "c": 20.05}, "sites": [["Ca", "3a", 0, 0, 0], ["Hf", "3a", 0, 0, 0.4953], ["As", "3a", 0, 0, 0.2395], ["P", "3a", 0, 0, 0.7576]], "relaxed_in": "r²SCAN", "starting_structure": "a calculated one from the Alexandria database"}, "values": {"band_gap_eV": 0.0}, "ground_state": {"method": "r²SCAN", "program": "dft", "energy_above_hull_meV_per_atom": 2, "band_gap_eV": 0.0, "band_gap_with_spin_orbit_eV": 0.0, "magnetic_order": "none"}, "run_times": {"this_property": ["HSE06 single point with band energies (4 atoms, 196 k-points, bands at 1 k-point): 14 s on 16 vCPUs (AMD EPYC)."]}}